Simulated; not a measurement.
{"formula": "Ir3Ga5", "space_group": "P-4n2", "property": "orbital make-up of the electronic states", "method": {"name": "r²SCAN, with Löwdin's projections of the states", "program": "our DFT code", "known_error": "In our tests on 61 crystals, our DFT code and VASP agreed within 0.05 eV on a centre and 1 point on a share nine times in ten, but another choice of orbitals often changes a share by 10 to 60% of itself, and typically moves a centre by 0.1 eV, or by 0.3 for an early metal's d and 0.7 for a metal's p."}, "notes": ["Our DFT code projects the states on free atoms' orbitals, made orthogonal by Löwdin's method, and our own script averages over energy, so counts and shares are approximate.", "A shell's centre is the mean energy of the middle 80% of its filled states, over all its element's atoms, and its marks are the means around their 10% and 90% points. Its count includes its share of the bonds, so a formally empty shell has one too.", "Energies are from the Fermi level, and states are counted down to −12 eV, or −17 for Ga 4s and Ga 4p. A shell may have gaps between its marks, so its centre is a mean and needn't be a level. Weight in a distant band can pull a mark far out, and the centre too.", "Densities of states are of both spins, and are converged to about 5%, except beside narrow peaks and in dips. Those at the Fermi level are averaged over about 0.1 eV, so beside a steep edge they take in its tail.", "The rest of the states lies in shells that aren't named, such as most elements' outer s, or in no orbital, as between the atoms. Most metals' empty p shells aren't projected on, so their neighbours' counts and shares take in part of that weight.", "These states are calculated without spin–orbit coupling, which would split Ir 5d."], "caution": "The crystal's structure or ground state is in some doubt; see the notes after the results.", "values": {"filled_shells": {"Ir 5d": {"electrons_per_atom": 8.0, "centre_eV": -3.41, "lower_mark_eV": -5.9, "upper_mark_eV": -1.7}, "Ga 4s": {"electrons_per_atom": 1.1, "centre_eV": -7.15, "lower_mark_eV": -10.6, "upper_mark_eV": -2.6}, "Ga 4p": {"electrons_per_atom": 2.0, "centre_eV": -4.67, "lower_mark_eV": -9.4, "upper_mark_eV": -1.4}}, "states_at_the_fermi_level_per_eV_per_atom": 0.067, "mean_states_per_eV_per_atom_in_ranges_from_the_fermi_level": {"−1.5 to 0 eV": 0.27, "−0.3 to 0 eV": 0.026, "0 to 0.3 eV": 0.11, "0 to 1.5 eV": 0.31}, "shares_at_the_fermi_level_percent": {"Ir 5d": 65, "Ga 4p": 24, "Ga 4s": 6, "the rest": 4}, "states_at_the_fermi_level_per_eV_per_atom_of_its_element": {"Ir 5d": 0.12, "Ga 4s": 0.007, "Ga 4p": 0.026}}, "structure": {"cell": {"a": 5.828, "c": 14.205}, "sites": [["Ir", "2a", 0, 0, 0], ["Ir", "2c", 0, 0.5, 0.25], ["Ir", "4e", 0, 0, 0.327], ["Ir", "4h", 0, 0.5, 0.5859], ["Ga", "4f", 0.332, 0.168, 0.25], ["Ga", "8i", 0.1494, 0.2721, 0.4468], ["Ga", "8i", 0.1559, 0.8085, 0.153]], "relaxed_in": "r²SCAN", "starting_structure": "a calculated one from the Materials Project"}, "ground_state": {"method": "r²SCAN", "program": "our DFT code", "energy_above_hull_meV_per_atom": 0, "magnetic_order": "none"}, "notes_on_the_results": {"notes": ["Within 1.5 eV of the Fermi level the density of states, per eV and atom and averaged over about 0.1 eV, is highest (0.77) at the lower end of that range. Within 1.5 eV of the Fermi level it is lowest (0.020) at −0.20 eV.", "The remaining notes are on the crystal's structure and ground state.", "The ground state's bands, in r²SCAN, touch or overlap only slightly, and that functional can close a real gap."]}, "run_times": {"this_property": ["Our DFT code, r²SCAN single point with density of states (32 atoms, 108 k-points, 605-point k-mesh for the density of states): 4.2 min on 16 vCPUs (Intel Xeon)."]}}